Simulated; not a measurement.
{"formula": "MgZnTe2", "space_group": "Pmn2_1", "property": "large polarons", "method": {"name": "r²SCAN+rVV10, by Fröhlich's model and Feynman's solution of it, from the band masses, the Born charges and the vibrations at Γ, with the response to a field in r²SCAN", "program": "dft", "known_error": "In our tests on six simple semiconductors and halides, the electrons' coupling lay within 20% of the value that follows from measurements in five (listed by Devreese, arXiv:cond-mat/0004497) and was half of it in CuCl (whose measured phonon we took from memory), and holes, edges of d or f bands and compounds of Pb, Bi or Po weren't tested."}, "notes": ["Spin–orbit coupling is left out. Where an edge is made of the levels of Te, other than s levels, it can change that carrier's mass severalfold, and the other values change with the mass.", "Masses are in electron masses, at the polar phonons' energy from each band edge, and α is the Fröhlich coupling. The model leaves out short-range forces, which can trap a carrier whatever its α.", "The remaining notes are on the crystal's structure and ground state.", "The gap in r²SCAN+rVV10 is typically 20 to 30% too narrow, by our tests.", "With spin–orbit coupling a gap in r²SCAN+rVV10 is usually too narrow, so it needn't be nearer the real one than the gap without."], "values": {"electron_frohlich_coupling": 0.393, "electron_polaron_binding_meV": 12, "electron_polaron_mass_m_e": 0.17, "hole_frohlich_coupling": 0.802, "hole_polaron_binding_meV": 24, "hole_polaron_mass_m_e": null, "mean_longitudinal_polar_phonon_meV": 30}, "structure": {"cell": {"a": 4.408, "b": 8.892, "c": 6.26}, "sites": [["Mg", "2a", 0, 0.1315, 0], ["Zn", "2a", 0, 0.6169, 0.0024], ["Te", "2a", 0, 0.3843, 0.2641], ["Te", "2a", 0, 0.8656, 0.2341]], "relaxed_in": "r²SCAN+rVV10", "starting_structure": "a calculated one from the Alexandria database"}, "ground_state": {"method": "r²SCAN+rVV10", "program": "dft", "energy_above_hull_meV_per_atom": 15, "magnetic_order": "none"}, "notes_on_the_results": {"notes": ["ε∞ is 6.23 and ε₀ is 8.70, and 1/ε∞ − 1/ε₀, as a mean over directions, is 0.0455. The longitudinal polar modes that screen most lie between 23 and 35 meV.", "Electrons, at Γ: the conductivity mass is 0.16, and α uses ⟨√m⟩² = 0.16. Summed over the polar modes, α is 0.39, and with a mean phonon of 30 meV the length √(ħ/2mω) is 28.4 Å. The polaron is bound by 11.7 meV, and its mass is 0.17.", "Holes, at Γ: the conductivity mass is 0.66, and α uses ⟨√m⟩² = 0.66, over 2 bands. Summed over the polar modes, α is 0.80, and with a mean phonon of 30 meV the length √(ħ/2mω) is 13.9 Å. The polaron is bound by 24.1 meV, and its mass is 0.78. With the band's anisotropy, the coupling adds to the polaron's mass, to first order, as α = 0.96 would in a round band. By direction and band, the masses run from about 0.14 to 2.9 or more, so one mass stands for them only roughly. By another interpolation of the bands, summed over the whole zone with any other valleys, the conductivity mass is about 0.59 instead, so the polaron's mass counts as no value.", "Each band within 0.12 eV of an edge is calculated out to 0.4 Å⁻¹ from it, and interpolated smoothly between the calculated directions. The conductivity mass is from the carriers' mean squared speed in those bands, by Boltzmann's weights. Their kT is set to two fifths of the phonons' energy, so that a parabolic band's current would be carried at that energy.", "For the coupling and the range of masses, a band is taken as a parabola in each direction, which understates α and the polaron's mass where it flattens further out. Where it doesn't reach the phonons' energy, the parabola is fitted where it comes nearest to that, and is rough. In the coupling, a split-off band counts by its Boltzmann factor at 300 K, or is left out if it's over 0.04 eV away and flat in some direction. A polaron's mass is the conductivity mass times the factor that Feynman's whole solution gives for the ellipsoid that best fits its band."]}, "run_times": {"this_property": ["r²SCAN+rVV10 finite-difference Γ-point phonons with their ground state (8 atoms, 72 k-points): 51 s on 16 vCPUs (AMD EPYC).", "r²SCAN DFPT permittivity and Born charges with their ground state (8 atoms, 72 k-points, 192-point k-mesh for the density and further k-points of its own for the field's response): 47 s on 16 vCPUs (AMD EPYC).", "r²SCAN+rVV10 single point with band energies, 2 runs (8 atoms, 36 k-points): 11 s (bands at 10 k-points) and 40 s (bands at 56 k-points) on 4 vCPUs (Intel Xeon).", "Together these used 30 vCPU-minutes."]}}